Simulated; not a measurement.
{"formula": "Ba6ZrS8", "space_group": "Fm-3m", "property": "Seebeck coefficient against doping and temperature", "of": {"carriers": "electrons"}, "method": {"name": "Boltzmann equation at a constant relaxation time, on r²SCAN's bands with spin–orbit coupling and without rVV10", "program": "The DFT code and BoltzTraP2 26.3.1", "known_error": "In our only tests with gaps over 1 eV in r²SCAN, on three oxides and TiCoSb, whose gaps reach 2.2 eV, it fell short of all 14 measured coefficients, typically by a third."}, "notes": ["BoltzTraP2 interpolated the bands from 42 k-points that symmetry leaves distinct, and misses further points near the edges by about 3 meV.", "Each mass is that of one parabolic band with as many electrons and the same conductivity or Seebeck coefficient.", "While one sign of carrier conducts, the coefficient depends on how the relaxation time changes with energy, and not on its length. The second set of values has scattering in proportion to the density of states, which in doped crystals missed measurements by more, nearly always falling short, and sometimes had the wrong sign.", "The highest power factor is sought among the dopings of 10¹⁷ to 10²¹ per cm³ that give the coefficient the carriers' own sign, and leave the Fermi level within 0.5 eV of the gap.", "Doping only moves the Fermi level in the static crystal's bands, which is crude at 10²¹ per cm³. Phonon drag and polarons are left out, and whether the crystal can be so doped or so heated isn't calculated.", "The remaining notes are on the crystal's structure and ground state.", "The gap in r²SCAN+rVV10 is typically 20 to 30% too narrow, by our tests."], "structure": {"cell": {"a": 12.519}, "sites": [["Ba", "24d", 0, 0.25, 0.25], ["Zr", "4a", 0, 0, 0], ["S", "8c", 0.25, 0.25, 0.25], ["S", "24e", 0.2103, 0, 0]], "relaxed_in": "r²SCAN+rVV10", "starting_structure": "a calculated one, made by putting other elements into a structure from the Materials Project or the Crystallography Open Database and relaxing it with the learned potential PET-OMat"}, "values": {"net_doping_per_cm3": [1e+18, 1e+19, 1e+20, 1e+21], "seebeck_coefficient_microvolt_per_K": {"300 K": [-550, -354, -170, -47], "600 K": [-642, -444, -251, -89], "900 K": [-692, -494, -298, -119]}, "seebeck_coefficient_with_scattering_by_density_of_states_microvolt_per_K": {"300 K": [-489, -295, -124, -17], "600 K": [-584, -387, -197, -41], "900 K": [-634, -436, -242, -66]}, "conductivity_over_relaxation_time_1e18_per_ohm_m_s": {"300 K": [0.037, 0.37, 3.6, 31], "600 K": [0.034, 0.34, 3.4, 29], "900 K": [0.031, 0.31, 3.0, 26]}, "fermi_level_above_the_conduction_band_bottom_eV": {"300 K": [-0.1, -0.04, 0.04, 0.21], "600 K": [-0.25, -0.13, 0.0, 0.2], "900 K": [-0.44, -0.26, -0.07, 0.17]}, "conductivity_mass_in_electron_masses": {"300 K": [0.76, 0.77, 0.78, 0.92], "600 K": [0.82, 0.82, 0.84, 0.98], "900 K": [0.92, 0.92, 0.93, 1.1]}, "seebeck_mass_in_electron_masses": {"300 K": [1.6, 1.6, 1.6, 1.6], "600 K": [1.6, 1.6, 1.6, 1.6], "900 K": [1.6, 1.6, 1.6, 1.5]}, "highest_power_factor_over_relaxation_time_1e10_W_per_m_K2_s": {"300 K": 11, "600 K": 27, "900 K": 40}, "doping_at_that_power_factor_per_cm3": {"300 K": 2e+20, "600 K": 4e+20, "900 K": 5e+20}, "seebeck_coefficient_at_that_power_factor_microvolt_per_K": {"300 K": -133, "600 K": -148, "900 K": -166}, "gap_of_these_bands_eV": 2.56}, "ground_state": {"method": "r²SCAN+rVV10", "program": "dft", "energy_above_hull_meV_per_atom": 46, "magnetic_order": "none"}, "notes_on_the_results": {"notes": ["The bands have a gap of 2.56 eV, against a gap of 2.60 eV without spin–orbit coupling.", "Within 0.3 eV of their bottom, the conduction bands have minima at Γ (one valley, shared by 3 bands)."]}, "run_times": {"this_property": ["r²SCAN single point, 2 runs (15 atoms): 5 s (3×3×3 k-mesh) and 10 s (5×5×5 k-mesh) on 4 vCPUs.", "r²SCAN single point with band energies, 2 runs (15 atoms, 3×3×3 k-mesh): 6 s (bands at 5 k-points) and 14 s (bands at 22 k-points) on 4 vCPUs.", "r²SCAN+SOC single point with band energies, 3 runs (15 atoms, 3×3×3 k-mesh): from 7 s (bands at 7 k-points) to 80 s (bands at 53 k-points) on 16 vCPUs, summing to 1.8 min.", "BoltzTraP2, band interpolation and Boltzmann transport (15 atoms, 20 bands, 42 irreducible k-points): 6 s on 4 vCPUs (Intel Xeon).", "BoltzTraP2, band interpolation and search for valleys (15 atoms, 20 bands, 42 irreducible k-points): 2 s on 4 vCPUs (Intel Xeon).", "Together these used 31 vCPU-minutes."]}}